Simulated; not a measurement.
{"formula": "Hf3GaN", "space_group": "Cmcm", "property": "surface energy and work function", "of": {"face": "(1 3 0)", "termination": "Ga, with Hf at 0.23 Å beneath it as cut"}, "method": {"name": "r²SCAN on a slab", "program": "dft", "known_error": "In our r²SCAN tests, work functions were 0.2 eV too low on average and up to 0.7 (37 faces of 16 crystals), and five elements' mean surface energies within 21% of measurement; compounds' are untested."}, "notes": ["The surface stress is rough: in our test on one face of a metal, it went from 0.8 to 1.9 N/m with the mesh and the thickness.", "The cut breaks 27.5 Hf–Hf (3.01 to 3.34 Å), 12.2 Hf–Ga (2.77 to 3.40 Å) and 6.1 Hf–N (2.25 Å) bonds per nm², for the two new faces together.", "The slab is bare and stoichiometric. A learned potential (PET-OMat) chose its cut and starting positions, from which r²SCAN relaxed it. A reconstruction may have been missed, and no other thickness was tried.", "The values leave out spin–orbit coupling."], "structure": {"cell": {"a": 3.338, "b": 11.237, "c": 8.704}, "sites": [["Hf", "4c", 0, 0.0494, 0.25], ["Hf", "8f", 0, 0.3712, 0.0474], ["Ga", "4c", 0, 0.7465, 0.25], ["N", "4a", 0, 0, 0]], "relaxed_in": "r²SCAN", "starting_structure": "a calculated one, made by putting other elements into a structure from the Materials Project or the Crystallography Open Database and relaxing it with the learned potential PET-OMat", "slab": {"atoms": 50, "thickness_A": 12.5, "surface_cell": {"a": 7.53, "b": 8.7, "gamma": 90.0}}}, "values": {"surface_energy_J_per_m2": 1.85, "work_function_eV": 3.98, "tensile_surface_stress_averaged_over_directions_N_per_m": 2.5, "outer_atoms_move_out_from_slab_middle_A": {"Ga": 0.1}}, "ground_state": {"method": "r²SCAN", "program": "dft", "energy_above_hull_meV_per_atom": 0, "magnetic_order": "none"}, "run_times": {"this_property": ["The learned potential PET-OMat, first guess at the structure, which DFT may not use (10 atoms): 6 s on 4 vCPUs (AMD EPYC).", "The learned potential PET-OMat, screening and relaxations of candidate slabs, 3 runs (at most 112 atoms): from 32 s (1 face) to 3.8 min (14 faces) on 16 vCPUs, summing to 5.0 min.", "r²SCAN relaxation in a fixed cell, 3 runs (cell with vacuum): from 42 s (30 atoms, 55 k-points, 5 steps) to 94 s (50 atoms, 25 k-points, 7 steps) on 16 vCPUs (AMD EPYC), summing to 3.6 min.", "r²SCAN single point, 6 runs: from 30 s (10 atoms, 1,360 k-points) to 94 s (50 atoms, 56 k-points, cell with vacuum) on 16 vCPUs (AMD EPYC), summing to 5.5 min.", "Together these used 3.8 vCPU-hours.", "These runs were for 3 cuts of its faces together."]}}